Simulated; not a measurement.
{"formula": "Hf6Co23", "space_group": "Fm-3m", "property": "relaxed structure and formation energy", "method": {"name": "r²SCAN", "program": "dft", "known_error": "On magnetic metals in our tests, it missed measured formation enthalpies by 0.08 eV per atom and volumes by 2% on average. Its competing phases and elements may have used any of our builds. Put on one zero, their energies agreed within 0.13 meV per atom in nine of ten, but about one magnetic run in fifty ended in another state."}, "notes": ["A learned potential took the relaxation's first steps, and DFT finished it. No distortion of lower symmetry was looked for, except any that an order of spins or orbitals brings, so the crystal may be unstable against one.", "The values with spin–orbit coupling rest on a further run, with no atom moved and the spins started along c. All the others leave it out.", "The hull is built from a list of measured and predicted phases of these elements, in the same method. Most of those were relaxed by a learned potential and then loosely by DFT, which in a few left the potential's cell as it was.", "In our tests the cohesive energies of 22 transition metals missed by 0.4 eV per atom on average, and a compound carries its elements' errors in proportion.", "The states at the Fermi level are averaged over about 0.1 eV.", "A label such as Co1 counts that element's sites, in the structure's order.", "The formation energy is relative to hcp Hf and ferromagnetic fcc Co (lower in r²SCAN than its usual form).", "Our list of phases has no other structure of this formula, so none was compared.", "r²SCAN puts the magnetic metals Cr, Fe and Co too low in energy beside many of their compounds, so one that has been made can seem unstable, most of all where that element is among its competing phases. In our tests, the formation energies of CoSb, Co₂P, Zr₂Co, HfCo₂, FeGe, FeSi and Cr₃Si lay about 0.1 to 0.2 eV per atom above measured ones, but those of Pt's alloys with Cr or Fe (CrPt₃, FePt, FePt₃ and Fe₃Pt) lay about as far below.", "r²SCAN can give a metal moments that are too large, or that the real one lacks, and can choose the wrong order."], "values": {"formation_energy_eV_per_atom": -0.211, "energy_above_hull_meV_per_atom": 0, "cohesive_energy_eV_per_atom": 5.28, "band_gap_eV": 0.0, "states_at_fermi_level_per_eV_per_atom": 0.69, "unenhanced_sommerfeld_coefficient_mJ_per_K2_per_mol_of_atoms": 1.62, "density_g_per_cm3": 10.84, "volume_Å3_per_atom": 12.82, "magnetic_order": "ferromagnetic", "kind_of_order_is_decided_in_this_method": true, "net_moment_μB_per_formula_unit": 33.35, "formation_energy_with_spin_orbit_eV_per_atom": -0.213, "band_gap_with_spin_orbit_eV": 0.0, "states_at_fermi_level_with_spin_orbit_per_eV_per_atom": 0.69, "dimensions_of_bonding": 3, "is_polar": false, "nearest_neighbours_Å": {"Co–Co": 2.33, "Hf–Co": 2.75}, "neighbours": {"Hf": "12 Co (4 at 2.75, 4 at 2.83 and 4 at 2.89 Å) and 4 Hf at 3.39 Å [1 more Co at 3.31 Å]", "Co1": "8 Co at 2.41 Å [cube]", "Co2": "8 Co (4 at 2.33 and 4 at 2.49 Å) and 4 Hf at 2.89 Å [icosahedron]", "Co3": "10 Co at 2.41 to 2.78 Å and 3 Hf at 2.75 Å", "Co4": "9 Co (3 at 2.33, 3 at 2.47 and 3 at 2.48 Å) and 3 Hf at 2.83 Å [icosahedron]"}, "lowest_mixture_of_other_formulas": [{"formula": "Hf2Co7", "space_group": "Fmmm", "share_of_atoms": 0.931, "formation_energy_eV_per_atom": -0.199, "structure_is_from": "the Materials Project"}, {"formula": "Co", "share_of_atoms": 0.069}], "energy_above_that_mixture_meV_per_atom": -26}, "measured": ["Measured: saturation moment per atom 0.523 μB (Th6Mn23 type)."], "structure": {"cell": {"a": 11.414}, "sites": [["Hf", "24e", 0.2902, 0, 0], ["Co", "4a", 0, 0, 0], ["Co", "24d", 0, 0.25, 0.25], ["Co", "32f", 0.1218, 0.1218, 0.1218], ["Co", "32f", 0.3265, 0.3265, 0.3265]], "relaxed_in": "r²SCAN", "before_relaxation": {"source": "a calculated one from the Materials Project", "space_group": "Fm-3m", "cell": {"a": 11.395}, "sites": [["Hf", "24e", 0.2897, 0, 0], ["Co", "4a", 0, 0, 0], ["Co", "24d", 0, 0.25, 0.25], ["Co", "32f", 0.1217, 0.1217, 0.1217], ["Co", "32f", 0.3267, 0.3267, 0.3267]]}}, "notes_on_the_results": {"notes": ["The relaxed crystal is itself among the listed phases, one from the Materials Project, and the Materials Project or the COD lists a sample in its space group."]}, "run_times": {"relaxation_and_ground_state": ["r²SCAN single point, 2 runs (29 atoms): 20 s (5×5×5 k-mesh, light settings) and 28 s (3×3×3 k-mesh, spin-polarised) on 4 vCPUs (AMD EPYC).", "r²SCAN single point, 15 runs (spin-polarised): from 13 s (29 atoms, 5×5×5 k-mesh, light settings) to 7.3 min (58 atoms, 64 k-points, light settings) on 16 vCPUs (AMD EPYC), summing to 14 min.", "r²SCAN relaxation, 3 runs (29 atoms, 5×5×5 k-mesh, spin-polarised): from 28 s (5 steps) to 38 s (7 steps) on 16 vCPUs (AMD EPYC), summing to 1.7 min.", "r²SCAN single point with band energies (29 atoms, 6×6×6 k-mesh, bands at 29 k-points, spin-polarised): 62 s on 16 vCPUs (AMD EPYC).", "r²SCAN single point with density of states (29 atoms, 4×4×4 k-mesh, 8×8×8 k-mesh for the density of states, spin-polarised): 28 s on 16 vCPUs (AMD EPYC).", "r²SCAN+SOC single point with density of states (29 atoms, 4×4×4 k-mesh, 8×8×8 k-mesh for the density of states): 3.0 min on 16 vCPUs (AMD EPYC).", "Together these used 5.4 vCPU-hours."]}}